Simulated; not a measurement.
{"conductor": "TiSi (FeB type)", "space_group": "Pnma (62)", "shape": "a free-standing (001) film with both faces ending in Si and Ti that, as cut, lies 1.13 Å above the next layer, of Si and Ti", "atoms_in_the_bare_cut's_repeat": "Ti4Si4", "nominal_thickness_nm_at_r²SCAN's_lattice": 0.5, "series": ["The (001) films of TiSi (FeB type) with both faces ending in Si and Ti that, as cut, lies 1.13 Å above the next layer, of Si and Ti"], "about": "The ballistic conductance counts the channels that are open along the current, with the atoms at rest. It's the most that this perfect periodic structure could pass, with ideal contacts, and isn't a resistivity: a real line conducts far less once it's longer than a mean free path, and roughness can scatter its surface's states most.", "method": "Plane-wave PAW DFT in VASP, in r²SCAN, PBEsol and RPBE, at 450 eV, with the datasets Si and Ti_pv, about 15 Å of vacuum and no dipole correction. The structure is r²SCAN's, and in PBEsol and RPBE it's scaled evenly to that method's own bulk volume, without being relaxed again. The self-consistent run, which gives the work function, has a Gaussian smearing of 0.06 eV, and k-points that span 60 Å or more. In its fixed potential we took the bands and their slopes at 699 k-points in r²SCAN, on a mesh that is 3 times as fine near the Fermi level. Our own script then continued each level linearly across its cell of that mesh, found the chemical potential at 300 K, and averaged the number of open channels over the electrons' energies. The bulk's values are calculated likewise, along the same direction. The nominal thickness is that of a layer that holds the conductor's atoms at the bulk's mean volume for an atom. The excess energy is at 0 K, over as much of the bulk crystal as its atoms make. 1 fΩ m² is 10⁻¹⁵ Ω m², and one quantum is 77.5 µS.", "structure_found_by": "It's a flat cut through the crystal. It keeps r²SCAN's bulk lattice along its plane, in the shortest repeat. PBEsol relaxed all its atoms, both as cut and from a shaken start with no symmetry. The shaken one ended no lower, to within 5 meV, so r²SCAN then relaxed the other. Longer repeats and other packings weren't searched, so it needn't be the lowest form, and a real film might reconstruct or break up. r²SCAN's relaxation has 0.1 eV of smearing, and k-points that span 40 Å or more. With those it also tried a start with parallel moments and one with mixed signs. No moment of 0.1 μB stayed that lowers the cell by 3 meV, so the final runs start with no spin.", "tests": "Our sums gave free electrons' exact conductance within 1% in one, two and three dimensions, but they can miscount at a node or a small gap, usually upwards, unless the mesh there is very fine. Several metals' bulk conductances are within about 1% of those that a second code, our DFT code, gave by another method, and CoSi's and CuAl2's within 3%. A finer mesh moved most tested bulks' by at most about 1%. In seven films, of Cu, Ru, Mo, NiAl, MoP, CoSi and NbAs, a cutoff of 600 eV, 5 Å more vacuum, denser k-points or a finer mesh for the bands moved r²SCAN's conductance by at most 1.1%, its excess energy by 0.4% and its work function by 0.03 eV (0.7%). ", "lab_check": "The conductance hasn't been checked against measurements. The work functions missed our check, on 24 clean faces of ten elements, in films of 1.5 nm or more, against Derry, Kern and Worth's recommended values (as arXiv:1902.07811 quotes them). On average r²SCAN's were 0.28 eV (5.9%) off, PBEsol's 0.20 eV (4.2%) and RPBE's 0.41 eV (8.7%), mostly too low, where our mark was 5%. Their changes between faces were 38 to 43% off, against a mark of 35%, though about 89% had the right sign.", "results": {"r²SCAN": {"ballistic_conductance_along": {"[010]": {"in_quanta_of_2e2_over_h_per_nm_of_width": 4.76, "per_area_of_the_cross_section_per_fOhm_m2": 0.739, "the_bulk's_per_fOhm_m2": 0.251, "over_the_bulk's": 2.94, "quanta_with_the_chemical_potential_shifted_by_eV": {"-0.2": 4.05, "-0.1": 4.87, "+0.1": 4.53, "+0.2": 4.69}, "conductivity_over_the_bulk's_if_all_states_had_one_lifetime": 2.84}, "[100]": {"in_quanta_of_2e2_over_h_per_nm_of_width": 2.65, "per_area_of_the_cross_section_per_fOhm_m2": 0.411, "the_bulk's_per_fOhm_m2": 0.239, "over_the_bulk's": 1.72, "quanta_with_the_chemical_potential_shifted_by_eV": {"-0.2": 1.74, "-0.1": 2.2, "+0.1": 2.83, "+0.2": 2.92}, "conductivity_over_the_bulk's_if_all_states_had_one_lifetime": 1.5}}, "density_of_states_at_the_chemical_potential_per_eV_and_atom_of_the_conductor": 0.657, "the_bulk's_density_of_states": 0.239, "work_function_eV": 4.09, "excess_energy_eV_per_atom": 0.714, "excess_energy_per_nominal_surface_J_m2": 1.94}, "PBEsol": {"lengths_scaled_by": 0.9945, "ballistic_conductance_along": {"[010]": {"in_quanta_of_2e2_over_h_per_nm_of_width": 4.95, "per_area_of_the_cross_section_per_fOhm_m2": 0.773, "the_bulk's_per_fOhm_m2": 0.263, "over_the_bulk's": 2.94, "quanta_with_the_chemical_potential_shifted_by_eV": {"-0.2": 4.14, "-0.1": 4.84, "+0.1": 4.93, "+0.2": 4.48}, "conductivity_over_the_bulk's_if_all_states_had_one_lifetime": 2.84}, "[100]": {"in_quanta_of_2e2_over_h_per_nm_of_width": 2.68, "per_area_of_the_cross_section_per_fOhm_m2": 0.418, "the_bulk's_per_fOhm_m2": 0.254, "over_the_bulk's": 1.65, "quanta_with_the_chemical_potential_shifted_by_eV": {"-0.2": 1.88, "-0.1": 2.03, "+0.1": 3.0, "+0.2": 2.8}, "conductivity_over_the_bulk's_if_all_states_had_one_lifetime": 1.36}}, "density_of_states_at_the_chemical_potential_per_eV_and_atom_of_the_conductor": 0.717, "the_bulk's_density_of_states": 0.261, "work_function_eV": 4.12, "excess_energy_eV_per_atom": 0.764, "excess_energy_per_nominal_surface_J_m2": 2.09}, "RPBE": {"lengths_scaled_by": 1.0103, "ballistic_conductance_along": {"[010]": {"in_quanta_of_2e2_over_h_per_nm_of_width": 4.77, "per_area_of_the_cross_section_per_fOhm_m2": 0.733, "the_bulk's_per_fOhm_m2": 0.252, "over_the_bulk's": 2.91, "quanta_with_the_chemical_potential_shifted_by_eV": {"-0.2": 3.79, "-0.1": 4.72, "+0.1": 4.71, "+0.2": 4.42}, "conductivity_over_the_bulk's_if_all_states_had_one_lifetime": 2.82}, "[100]": {"in_quanta_of_2e2_over_h_per_nm_of_width": 2.58, "per_area_of_the_cross_section_per_fOhm_m2": 0.396, "the_bulk's_per_fOhm_m2": 0.243, "over_the_bulk's": 1.63, "quanta_with_the_chemical_potential_shifted_by_eV": {"-0.2": 1.73, "-0.1": 2.05, "+0.1": 2.88, "+0.2": 2.74}, "conductivity_over_the_bulk's_if_all_states_had_one_lifetime": 1.4}}, "density_of_states_at_the_chemical_potential_per_eV_and_atom_of_the_conductor": 0.736, "the_bulk's_density_of_states": 0.273, "work_function_eV": 3.95, "excess_energy_eV_per_atom": 0.63, "excess_energy_per_nominal_surface_J_m2": 1.67}}, "agreement_on_the_conductance_per_area": {"[010]": {"range_across_methods_as_percent_of_their_mean": 5, "it_is": "above the bulk's in every method"}, "[100]": {"range_across_methods_as_percent_of_their_mean": 5, "it_is": "above the bulk's in every method"}}, "inside_the_film": {"about": "In r²SCAN. The shares of the conductance along [010] weigh each state by its projections on the atoms' spheres, which favour d orbitals.", "layers": 8, "spacings_of_the_top_layers_in_the_bulk_and_here_A": [[0.082, -0.214], [1.051, 0.982], [0.082, 0.205]], "percent_of_the_conductance_by_layer_from_the_top": [["Ti", 24.3], ["Si", 1.8], ["Si", 1.9], ["Ti", 22.0], ["Ti", 22.0], ["Si", 1.9], ["Si", 1.8], ["Ti", 24.3]]}, "structure_in_r²SCAN": {"repeat_A": [[3.633, 0.0, 0.0], [0.0, 6.5106, 0.0]], "currents'_directions": {"[010]": [1.0, 0.0, 0.0], "[100]": [0.0, -1.0, 0.0]}, "atoms_A": [["Ti", 2.725, -1.897, 7.727], ["Si", 0.908, -0.214, 7.512], ["Si", 0.908, -3.527, 8.494], ["Ti", 2.725, 1.114, 8.7], ["Ti", 0.908, -1.114, 10.0], ["Si", 2.725, -2.984, 10.206], ["Si", 2.725, 0.214, 11.188], ["Ti", 0.908, -4.614, 10.973]]}, "run_times": ["r²SCAN relaxation of a bulk crystal, in VASP, 2 runs (8 atoms): 117 to 236 s each on 16 vCPUs (AMD EPYC).", "r²SCAN bands of a bulk crystal, in VASP (8 atoms): 3,842 s on 32 vCPUs (AMD EPYC).", "PBEsol relaxation of a bulk crystal, in VASP, 2 runs (8 atoms): 34 to 178 s each on 16 vCPUs (Intel Xeon).", "PBEsol bands of a bulk crystal, in VASP (8 atoms): 1,099 s on 32 vCPUs (AMD EPYC).", "RPBE relaxation of a bulk crystal, in VASP, 2 runs (8 atoms): 49 to 155 s each on 16 vCPUs (AMD EPYC, Intel Xeon).", "RPBE bands of a bulk crystal, in VASP (8 atoms): 1,544 s on 32 vCPUs (AMD EPYC).", "PBEsol relaxation of a film, in VASP, 2 runs (8 atoms): 153 to 376 s each on 16 vCPUs (AMD EPYC).", "r²SCAN relaxation of a film, in VASP (8 atoms): 476 s on 16 vCPUs (AMD EPYC).", "r²SCAN single point of a film, in VASP, 2 runs (8 atoms): 226 to 605 s each on 16 vCPUs (AMD EPYC).", "r²SCAN bands of a film, in VASP (8 atoms): 3,673 s on 16 vCPUs (AMD EPYC).", "r²SCAN single point of a bulk crystal, in VASP (8 atoms): 549 s on 16 vCPUs (AMD EPYC).", "PBEsol bands of a film, in VASP (8 atoms): 1,355 s on 16 vCPUs (Intel Xeon).", "PBEsol single point of a bulk crystal, in VASP (8 atoms): 243 s on 16 vCPUs (AMD EPYC).", "RPBE bands of a film, in VASP (8 atoms): 1,468 s on 16 vCPUs (AMD EPYC).", "RPBE single point of a bulk crystal, in VASP (8 atoms): 233 s on 16 vCPUs (Intel Xeon)."]}